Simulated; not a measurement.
{"material": "amorphous As₂₈Se₇₂", "nominal_atomic_percent": {"As": 28.0, "Se": 72.0}, "how_its_cells_were_made": "A learned potential (a NEP) cooled 6 melts of about 100 atoms (starting temperature 1200 K) at 0.7 K/ps, under 0.3 GPa, and another, PET-MAD, annealed them. VASP, in r²SCAN+rVV10 without spin, then relaxed each glass's atoms and volume at 0 K. The melts were cooled under a load, which was chosen to bring six trial glasses near their measured densities. So fast a quench leaves more disorder than a real glass has, and the composition may really crystallise or unmix.", "cell": "Number 6 of 6. One cell's values scatter about the glass's.", "atoms_in_the_cell": {"As": 28, "Se": 72}, "structure": {"method": "A learned potential's quench, last relaxed in r²SCAN+rVV10 by our DFT code.", "cubic_cell_side_angstrom": 14.382, "positions_angstrom": {"As": [[11.16, 9.03, 2.74], [6.54, 11.52, 7.47], [4.84, 1.9, 5.57], [10.02, 12.27, 6.34], [1.12, 13.02, 11.72], [13.6, 4.61, 9.7], [10.99, 1.94, 12.63], [4.2, 0.44, 11.79], [1.67, 2.93, 7.53], [5.39, 7.38, 4.9], [5.66, 10.27, 2.0], [12.09, 5.43, 6.56], [0.82, 10.51, 9.29], [8.94, 4.49, 7.23], [1.2, 13.81, 7.73], [13.42, 1.58, 2.81], [13.04, 11.93, 4.54], [13.27, 5.73, 12.97], [2.39, 8.72, 1.7], [14.26, 6.67, 3.67], [0.95, 0.62, 0.18], [10.39, 0.28, 4.65], [13.47, 0.92, 10.18], [2.18, 2.95, 3.12], [7.8, 6.22, 0.8], [8.47, 3.29, 3.06], [3.39, 9.47, 7.28], [8.47, 1.98, 10.1]], "Se": [[0.54, 10.71, 11.69], [13.18, 7.37, 5.76], [9.08, 4.18, 0.85], [4.8, 6.19, 10.89], [13.92, 2.55, 0.61], [6.37, 3.14, 9.86], [1.44, 9.59, 5.77], [8.07, 11.02, 5.69], [2.56, 12.16, 8.88], [12.95, 2.54, 8.49], [7.45, 13.79, 3.32], [13.88, 13.43, 13.49], [8.73, 9.3, 2.34], [3.0, 1.02, 4.31], [6.81, 13.9, 7.64], [8.47, 12.6, 1.59], [2.43, 8.72, 9.37], [9.97, 5.54, 5.36], [0.64, 14.18, 2.47], [10.58, 2.12, 2.95], [3.6, 4.68, 4.01], [12.32, 5.67, 2.47], [3.95, 1.91, 0.75], [8.02, 7.17, 2.99], [2.1, 1.16, 9.16], [10.11, 8.38, 8.46], [4.75, 9.59, 4.19], [11.28, 6.33, 8.67], [2.39, 2.13, 11.94], [0.06, 3.21, 4.29], [11.74, 10.8, 1.16], [9.54, 12.75, 8.68], [3.93, 12.01, 2.18], [9.39, 10.98, 12.49], [4.62, 14.14, 6.66], [11.24, 0.27, 10.94], [6.92, 5.82, 7.57], [5.65, 1.15, 13.55], [9.62, 3.55, 11.45], [3.55, 7.2, 6.52], [4.71, 8.82, 0.46], [8.0, 2.46, 6.19], [0.97, 11.88, 5.37], [1.51, 7.93, 13.92], [7.23, 7.86, 6.44], [11.05, 9.39, 11.94], [12.73, 14.27, 5.3], [5.87, 9.71, 11.43], [6.85, 1.51, 2.45], [4.01, 5.74, 1.93], [13.84, 7.14, 11.29], [8.02, 11.09, 9.32], [1.5, 4.86, 8.94], [9.14, 0.77, 13.66], [10.07, 1.46, 6.75], [14.28, 8.88, 2.86], [13.78, 3.55, 11.88], [11.54, 9.78, 9.69], [3.08, 3.55, 13.72], [2.05, 11.04, 1.15], [7.88, 0.19, 11.78], [6.36, 7.83, 10.14], [6.0, 4.44, 11.83], [7.49, 9.78, 13.18], [3.96, 3.57, 7.11], [11.74, 10.62, 6.16], [5.99, 4.65, 1.17], [0.87, 5.79, 0.19], [10.88, 12.8, 1.96], [3.19, 13.0, 13.0], [13.44, 13.3, 8.8], [11.57, 7.35, 1.03]]}}, "density": {"method": "The volume that VASP's r²SCAN+rVV10 gave after the learned potential's quench.", "known_error": "It was about 4% under the measured density in 32 chalcogenide glasses and films.", "g_per_cm3": 4.34}, "thermal_conductivity": {"method": "Calculated by the harmonic theory of Allen and Feldman, in r²SCAN+rVV10 without spin, by our plane-wave PAW DFT code. That relaxed the cell's atoms again at its volume, to 0.003 eV/Å, and found its force constants by perturbation theory, at 300 eV and Γ. They were interpolated to 4×4×4 wavevectors. The long-ranged forces of the Born charges are left out in this cell, where the filled and empty levels at that k-point, which may be a defect's, lie within 0.5 eV, and the levels there are smeared by 0.05 eV. A mode's diffusivity sums its couplings to the others by the heat flux, and we gave that sum's delta function a Gaussian's standard deviation of 0.36 meV, which is four spacings of the lower half of the modes. The modes have Bose–Einstein statistics, and the structure is frozen at every temperature. Anharmonicity, the long free paths of sound waves, any electrons' heat and a film's interfaces are left out.", "known_error": "It usually reads low, and it failed its check on changes. For about 35 chalcogenide glasses and films at room temperature, it gave a median of about 0.75 of the measured value, and 0.6 to 1.15 for eight in ten. Most bulk selenides read about 0.7, as did Ge₂Sb₂Te₅, the best-measured film, while one laboratory's films and two Te-rich glasses mostly read high. It followed the changes among bulk Ge–Ga–Se glasses, but among like tellurides it did worse than assuming none. Other temperatures are unchecked, and many such glasses soften or crystallise below 600 K.", "cautions": ["Some of these results are doubtful; see the notes after them."], "at_300_k_w_per_m_k": 0.144, "along_x_y_and_z_at_300_k_w_per_m_k": [0.161, 0.142, 0.128], "by_temperature_w_per_m_k": {"100 K": 0.13, "150 K": 0.138, "200 K": 0.141, "250 K": 0.143, "300 K": 0.144, "400 K": 0.145, "500 K": 0.145, "600 K": 0.145}, "notes_on_the_results": {"cautions": ["In this cell, some interpolated modes away from Γ are imaginary, and are left out."]}}, "run_times": ["r²SCAN+rVV10 relaxation, perturbation theory and Allen–Feldman sums in our DFT code (100 atoms): 1,003 s on 16 vCPUs (AMD EPYC)."]}